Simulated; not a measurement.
{"material": "amorphous SiO₂/largely crystalline HfO₂ with an oxide layer of 75% Ce and 25% Tc", "family": "dipole layers between amorphous silica and largely crystalline hafnia", "design": {"dopant": "Ce", "codopant": "Tc", "share": 25}, "added_cations_1e14_per_cm2": {"Ce": 5.44, "Tc": 1.81}, "method": "Learned potentials made this structure. NEP89 quenched the two films, and PET-MAD relaxed them, and then, with every mass set to 25 u, melted the middle of the stack at 5000 K, held it at 3200 K for 4.5 ps, cooled it to 1400 K in 9 ps and then to 100 K, and relaxed it. r²SCAN at 500 eV (PAW, Γ point, dipole correction) then relaxed it for up to 12 steps, towards 0.12 eV/Å. Atoms tagged 0 stayed where the potentials put them, and those tagged 2 moved as one body. The undoped stacks' and crystalline oxides' values were calculated beforehand in the DFT code, with the same PAW files. A threshold shift is the vacuum step of a blank, which is the same stack with a layer of HfO₂, less this stack's. In trials with Tc alone, no chain of bonds joined the silica to the hafnia in 8 of 11 cells. The shift of such a cell is that of two separate faces with the oxide between them, and not of a bonded gate stack.", "check_against_measurements": "This method missed its check: for six elements, differences between mean shifts were 0.32 V off, where 0.25 was allowed and predicting no change gives 0.44. That supports a large change's direction, and not its size. The other quantities are unchecked. No measured shift was compared for Ce. No measured shift was compared for Tc.", "limits": "There is no silicon channel, gate metal or fixed charge, and the layer was put at the interface by hand. The potentials have no explicit long-range electrostatics. PET-MAD's energies favour large dipoles more than r²SCAN's do, so it probably exaggerates differences between layers. The slab's free faces can set its gap. The melt's height is fixed by an assumed volume for each oxide, which the added thickness mostly repeats.", "note": "This is one small glass. Its step scatters from glass to glass by 0.6 to 1.2 V, depending on the layer, so only the mean of many is a prediction. A state's shares are as the DFT code divides it among the atoms, and another division would give other shares.", "zero_of_the_shifts": "The blank only adds HfO₂ to HfO₂, which should shift nothing, yet its vacuum step lies 0.26 ± 0.05 V from that of the stack with no layer, for an unknown cause. So the zero of these shifts is unsure by about that much, and those from the blank were mostly more negative than the measured ones.", "threshold_shift_of_all_cells_V": {"mean": -0.52, "standard_error": 0.061, "cells": 114, "mean_from_the_stack_with_no_layer": -0.253}, "r2SCAN": {"vacuum_step_hafnia_less_silica_eV": -1.135, "slab_gap_eV": 1.187, "highest_filled_state_shares": {"Si": 0.0, "O": 0.92, "Hf": 0.05, "Ce": 0.02, "Tc": 0.0}, "lowest_empty_state_shares": {"Si": 0.0, "O": 0.45, "Hf": 0.02, "Ce": 0.05, "Tc": 0.48}, "threshold_shift_V": -0.339, "largest_force_left_eV_per_angstrom": 0.397, "dopants": {"Ce": {"effective_coordination_number": 4.76, "oxygen_bond_angstrom": 2.226, "share_of_its_oxygens_on_Si": 0.25, "share_of_its_oxygens_on_Hf": 0.68}, "Tc": {"effective_coordination_number": 4.39, "oxygen_bond_angstrom": 1.777, "share_of_its_oxygens_on_Si": 0.2, "share_of_its_oxygens_on_Hf": 0.4}}, "Si_O_Si_bridges": 43, "oxygens_on_one_Si": 10, "O_O_bonds": 0}, "structure_from_the_learned_potentials": {"cell_angstrom": [10.5, 10.5, 30.0], "elements": "Si Si O O O O O Si O O Si O O O Si O O O Si O O Si Si O O O O Si O O O O Si O Si O Si O Si O O O O O Si O Si Si Si O O Si Si O O O O O O Si O O O O O Si O Si Si O Si O O O O Hf O Hf Hf Hf O O O O O O Hf Hf Hf O O O Hf Hf Hf O O O O O Hf O O O O Hf Hf O O Hf O Hf O O O Hf Hf O O O Hf Hf O O Hf O Hf Hf O Hf O Hf O O O O O O O O O O O O O O O Ce O O O O O Ce Ce Ce O Tc O O O Ce O Ce O O O Tc O O O", "tags": "000111010100000011001001000110110001111011011111100000000101101100010110222122122112112112122112112122221111222212121212121111222122111111112222111111111111111111111111111", "positions_angstrom": [[7.484, 8.54, 6.145], [7.099, 0.85, 6.133], [1.597, 6.34, 5.802], [6.087, 0.258, 12.539], [3.414, 3.472, 12.501], [8.391, 10.174, 11.608], [4.735, 9.194, 8.811], [1.304, 8.2, 11.018], [6.748, 2.186, 5.267], [3.023, 6.595, 17.298], [2.865, 2.581, 6.27], [6.34, 3.605, 7.377], [8.898, 7.745, 6.191], [1.711, 3.65, 5.833], [1.023, 4.974, 6.444], [5.766, 0.5, 7.033], [0.94, 5.538, 13.879], [0.92, 1.939, 16.762], [5.43, 6.338, 5.908], [4.28, 2.982, 5.63], [6.338, 2.872, 11.899], [6.027, 9.98, 8.283], [9.657, 0.68, 7.963], [4.0, 0.384, 18.948], [5.428, 6.012, 7.523], [2.886, 7.628, 7.759], [1.308, 4.886, 8.046], [3.536, 4.844, 11.677], [0.9, 6.73, 10.426], [9.919, 5.189, 6.252], [6.563, 10.476, 9.774], [4.673, 9.027, 13.814], [6.574, 5.019, 8.16], [10.076, 2.051, 8.758], [5.82, 3.424, 5.836], [1.847, 2.43, 10.087], [6.826, 9.892, 11.299], [4.04, 2.064, 16.964], [1.974, 6.717, 13.526], [6.456, 7.503, 5.478], [4.656, 2.942, 9.876], [10.419, 4.341, 10.042], [7.07, 8.876, 7.693], [1.445, 7.945, 12.612], [5.798, 3.788, 10.731], [6.752, 4.577, 9.686], [5.996, 9.987, 14.0], [0.735, 4.337, 14.975], [9.696, 0.048, 10.774], [3.097, 2.569, 7.869], [2.08, 8.963, 5.673], [1.762, 10.338, 6.504], [2.645, 7.499, 6.154], [8.332, 1.097, 7.153], [2.472, 10.2, 7.947], [7.482, 9.965, 5.333], [10.321, 6.966, 8.203], [2.613, 8.663, 10.179], [4.007, 6.961, 5.465], [0.492, 5.715, 9.231], [6.62, 9.33, 20.973], [2.395, 1.121, 5.749], [9.396, 10.195, 9.193], [2.907, 4.704, 10.15], [0.201, 0.15, 6.833], [9.241, 6.435, 7.082], [7.943, 5.784, 7.773], [0.242, 2.697, 10.058], [3.154, 8.936, 8.681], [6.456, 8.345, 11.656], [3.111, 3.184, 9.408], [5.884, 4.93, 5.18], [5.514, 4.156, 22.803], [5.516, 7.656, 22.796], [8.041, 0.662, 22.997], [0.072, 7.55, 20.675], [8.039, 7.66, 22.994], [4.257, 0.656, 24.38], [5.184, 0.644, 20.731], [9.507, 4.158, 24.392], [2.787, 7.653, 22.987], [1.218, 9.99, 15.766], [9.309, 9.158, 20.619], [0.267, 0.669, 22.799], [3.892, 7.984, 19.048], [3.732, 4.162, 19.018], [4.259, 4.154, 24.386], [7.683, 2.44, 19.266], [3.024, 9.362, 15.006], [5.547, 2.408, 24.76], [6.407, 0.682, 19.096], [0.263, 4.156, 22.809], [9.508, 7.659, 24.381], [7.707, 5.789, 19.168], [5.021, 7.779, 17.371], [3.108, 2.402, 24.815], [4.042, 9.471, 16.669], [1.253, 7.62, 19.0], [0.299, 9.41, 24.743], [1.024, 4.886, 18.829], [1.676, 9.406, 23.276], [0.265, 7.655, 22.798], [2.791, 0.659, 22.99], [3.109, 9.404, 24.801], [6.699, 5.974, 21.122], [0.209, 4.266, 20.702], [5.004, 4.204, 20.685], [4.018, 9.435, 21.091], [8.358, 5.914, 24.814], [9.511, 0.66, 24.384], [5.518, 0.666, 22.801], [1.672, 2.406, 23.289], [8.661, 4.006, 18.237], [5.547, 9.407, 24.748], [8.611, 7.766, 18.408], [6.924, 5.908, 23.286], [5.414, 0.71, 17.224], [8.039, 4.159, 23.006], [1.272, 5.933, 21.259], [3.109, 5.909, 24.812], [5.106, 7.52, 20.743], [6.926, 9.41, 23.284], [7.813, 6.433, 14.303], [4.098, 2.338, 20.735], [7.774, 9.421, 19.268], [6.68, 2.268, 21.128], [4.256, 7.653, 24.376], [1.671, 5.903, 23.288], [8.36, 9.409, 24.812], [2.645, 9.415, 19.577], [0.298, 5.911, 24.76], [6.923, 2.41, 23.291], [6.147, 7.155, 18.976], [6.573, 9.197, 17.355], [6.429, 4.146, 19.266], [1.411, 0.5, 19.046], [9.364, 5.894, 20.364], [2.688, 0.786, 14.296], [8.856, 0.629, 18.983], [1.367, 2.592, 20.992], [8.36, 2.408, 24.82], [5.547, 5.907, 24.752], [0.299, 2.406, 24.763], [2.788, 4.155, 23.003], [7.005, 2.124, 17.176], [4.071, 5.911, 21.034], [1.356, 9.288, 21.141], [6.076, 7.035, 13.405], [10.054, 1.111, 14.482], [10.138, 1.6, 11.14], [6.024, 3.744, 14.693], [1.466, 2.976, 14.449], [9.303, 2.779, 20.5], [2.834, 2.448, 18.714], [10.403, 0.733, 20.524], [8.074, 7.651, 16.092], [5.143, 5.133, 11.484], [1.052, 1.243, 15.211], [3.18, 6.123, 12.598], [0.154, 6.887, 16.702], [0.349, 9.479, 11.075], [7.793, 3.868, 16.189], [2.531, 7.456, 14.825], [4.973, 2.476, 13.62], [5.608, 7.118, 15.579], [9.666, 4.082, 15.215], [1.506, 4.724, 16.359], [1.397, 6.165, 17.627], [5.698, 0.656, 15.074], [7.212, 8.999, 14.366], [7.45, 5.886, 17.033]]}, "structure_after_r2SCAN": {"cell_angstrom": [10.5, 10.5, 30.0], "elements": "Si Si O O O O O Si O O Si O O O Si O O O Si O O Si Si O O O O Si O O O O Si O Si O Si O Si O O O O O Si O Si Si Si O O Si Si O O O O O O Si O O O O O Si O Si Si O Si O O O O Hf O Hf Hf Hf O O O O O O Hf Hf Hf O O O Hf Hf Hf O O O O O Hf O O O O Hf Hf O O Hf O Hf O O O Hf Hf O O O Hf Hf O O Hf O Hf Hf O Hf O Hf O O O O O O O O O O O O O O O Ce O O O O O Ce Ce Ce O Tc O O O Ce O Ce O O O Tc O O O", "tags": "000111010100000011001001000110110001111011011111100000000101101100010110222122122112112112122112112122221111222212121212121111222122111111112222111111111111111111111111111", "positions_angstrom": [[7.484, 8.54, 6.145], [7.099, 0.85, 6.133], [1.597, 6.34, 5.802], [6.083, 0.299, 12.269], [3.237, 3.67, 12.452], [8.43, 10.077, 11.574], [4.735, 9.194, 8.811], [1.285, 8.264, 10.965], [6.748, 2.186, 5.267], [2.873, 6.519, 17.074], [2.865, 2.581, 6.27], [6.34, 3.605, 7.377], [8.898, 7.745, 6.191], [1.711, 3.65, 5.833], [1.023, 4.974, 6.444], [5.766, 0.5, 7.033], [0.772, 5.55, 13.603], [0.699, 2.0, 16.486], [5.43, 6.338, 5.908], [4.28, 2.982, 5.63], [6.132, 3.03, 12.068], [6.027, 9.98, 8.283], [9.657, 0.68, 7.963], [3.751, 0.501, 18.485], [5.428, 6.012, 7.523], [2.886, 7.628, 7.759], [1.308, 4.886, 8.046], [3.426, 4.986, 11.557], [0.872, 6.776, 10.418], [9.919, 5.189, 6.252], [6.63, 10.531, 9.691], [4.496, 9.168, 13.443], [6.574, 5.019, 8.16], [10.076, 2.051, 8.758], [5.82, 3.424, 5.836], [1.809, 2.466, 10.094], [6.866, 9.866, 11.17], [3.815, 2.101, 16.344], [1.809, 6.757, 13.398], [6.456, 7.503, 5.478], [4.585, 2.973, 9.928], [10.389, 4.372, 10.03], [7.07, 8.876, 7.693], [1.304, 8.075, 12.585], [5.71, 3.84, 10.777], [6.704, 4.557, 9.698], [5.85, 10.06, 13.69], [0.482, 4.333, 14.677], [9.691, 0.09, 10.743], [3.097, 2.569, 7.869], [2.08, 8.963, 5.673], [1.762, 10.338, 6.504], [2.645, 7.499, 6.154], [8.332, 1.097, 7.153], [2.472, 10.2, 7.947], [7.482, 9.965, 5.333], [10.321, 6.966, 8.203], [2.649, 8.641, 10.184], [4.007, 6.961, 5.465], [0.494, 5.731, 9.226], [6.335, 9.584, 20.711], [2.395, 1.121, 5.749], [9.36, 10.2, 9.179], [2.842, 4.768, 10.035], [0.201, 0.15, 6.833], [9.241, 6.435, 7.082], [7.943, 5.784, 7.773], [0.204, 2.729, 10.058], [3.154, 8.936, 8.681], [6.434, 8.326, 11.464], [3.066, 3.207, 9.389], [5.884, 4.93, 5.18], [5.169, 4.276, 22.419], [5.171, 7.777, 22.412], [7.696, 0.783, 22.613], [-0.179, 7.693, 20.288], [7.693, 7.781, 22.61], [3.912, 0.776, 23.996], [4.897, 0.77, 20.346], [9.162, 4.279, 24.008], [2.442, 7.773, 22.603], [1.157, 10.027, 15.633], [9.012, 9.258, 20.254], [-0.078, 0.789, 22.415], [3.805, 8.091, 18.538], [3.507, 4.192, 18.542], [3.914, 4.274, 24.002], [7.378, 2.566, 18.835], [2.883, 9.352, 14.678], [5.202, 2.528, 24.376], [6.148, 0.767, 18.713], [-0.082, 4.276, 22.425], [9.162, 7.78, 23.997], [7.355, 5.924, 18.911], [5.103, 7.823, 16.998], [2.763, 2.522, 24.431], [4.0, 9.495, 16.25], [1.088, 7.664, 18.607], [-0.046, 9.531, 24.359], [0.798, 4.932, 18.502], [1.33, 9.527, 22.892], [-0.08, 7.775, 22.415], [2.446, 0.779, 22.606], [2.763, 9.524, 24.417], [6.348, 6.046, 20.764], [-0.109, 4.373, 20.35], [4.672, 4.301, 20.297], [3.715, 9.528, 20.641], [8.012, 6.034, 24.43], [9.166, 0.78, 24.0], [5.173, 0.786, 22.417], [1.326, 2.526, 22.905], [8.313, 4.322, 17.816], [5.202, 9.527, 24.364], [8.666, 8.102, 17.901], [6.578, 6.029, 22.902], [5.206, 0.796, 16.827], [7.694, 4.28, 22.622], [0.962, 6.057, 20.866], [2.764, 6.029, 24.428], [4.819, 7.678, 20.391], [6.581, 9.531, 22.9], [7.709, 6.479, 14.409], [3.754, 2.435, 20.34], [7.472, 9.528, 18.95], [6.356, 2.39, 20.705], [3.911, 7.774, 23.992], [1.326, 6.024, 22.904], [8.015, 9.53, 24.428], [2.416, 9.47, 19.098], [-0.048, 6.031, 24.376], [6.578, 2.53, 22.907], [6.239, 7.726, 18.886], [6.5, 9.332, 16.906], [6.127, 4.291, 18.906], [1.184, 0.561, 18.658], [9.079, 6.06, 19.948], [2.467, 0.788, 13.965], [8.576, 0.764, 18.62], [1.027, 2.7, 20.608], [8.014, 2.529, 24.436], [5.202, 6.028, 24.368], [-0.046, 2.526, 24.379], [2.442, 4.275, 22.619], [6.696, 2.351, 16.81], [3.773, 6.049, 20.512], [1.094, 9.376, 20.696], [5.899, 7.055, 13.235], [9.888, 0.966, 14.274], [10.06, 1.653, 11.139], [5.638, 4.153, 14.583], [1.191, 2.958, 14.152], [8.998, 2.95, 20.019], [2.564, 2.513, 18.241], [10.144, 0.845, 20.118], [8.236, 7.916, 15.858], [5.029, 5.257, 11.382], [0.89, 1.224, 14.966], [3.044, 6.287, 12.429], [0.008, 6.922, 16.331], [0.442, 9.617, 10.953], [7.444, 4.276, 15.848], [2.34, 7.444, 14.727], [4.586, 2.651, 13.75], [5.068, 7.103, 15.098], [9.415, 4.146, 14.93], [1.327, 4.739, 16.028], [1.236, 6.172, 17.303], [5.586, 0.755, 14.746], [6.991, 9.013, 14.156], [6.813, 6.363, 16.891]]}, "run_times": ["melt and quench of 2 cells with the learned potential PET-MAD, 64 runs (171 atoms): 2,659 to 7,281 s each on 4 vCPUs (AMD EPYC, Intel Xeon).", "r²SCAN relaxation, 127 runs (171 atoms): 703 to 15,956 s each on 16 vCPUs (AMD EPYC, Intel Xeon).", "HSE06 single point, 4 runs (171 atoms): 905 to 3,491 s each on 16 vCPUs (AMD EPYC, Intel Xeon).", "r²SCAN relaxation, with no result as it passed its time limit: 21,604 s on 16 vCPUs (AMD EPYC)."]}